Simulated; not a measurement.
{"formula": "K2NiF6", "space_group": "Fm-3m", "property": "band gap", "method": {"name": "HSE06, without phonons or spin–orbit coupling, but for the values that name the coupling", "program": "dft", "known_error": "In our tests on eight compounds of Cr, Fe, Co or Ni without moments, HSE06's gap was always wider than the measured one, by 0.5 to 2.3 eV, about as much as it lay above plain r²SCAN's."}, "notes": ["If this gap lies between the filled and the empty d levels of Ni, HSE06 may overstate it, since in pyrite it sets such levels over 1 eV farther apart than GW does (Zhang and Jiang, 2021, Front. Chem. 9, 747972)."], "structure": {"cell": {"a": 8.041}, "sites": [["K", "8c", 0.25, 0.25, 0.25], ["Ni", "4a", 0, 0, 0], ["F", "24e", 0.221, 0, 0]], "relaxed_in": "r²SCAN+U (U = 2.4 eV on Ni)", "starting_structure": "a calculated one from the Materials Project"}, "values": {"band_gap_eV": 4.59, "gap_type": "indirect, but nearly direct", "valence_top_at": "Γ", "conduction_bottom_at": "X", "least_direct_gap_eV": 4.61, "least_direct_gap_at": "X", "band_gap_with_spin_orbit_eV": 4.54}, "ground_state": {"method": "r²SCAN+U", "program": "dft", "energy_above_hull_meV_per_atom": 0, "band_gap_eV": 2.93, "magnetic_order": "none"}, "notes_on_the_results": {"notes": ["The gap with spin–orbit coupling is HSE06's, less the 0.05 eV that the coupling takes from the gap in r²SCAN on this structure."]}, "run_times": {"this_property": ["HSE06 single point (9 atoms, 4×4×4 k-mesh): 8 s on 16 vCPUs (AMD EPYC).", "r²SCAN single point, 2 runs (9 atoms): 6 s (4×4×4 k-mesh) and 7 s (7×7×7 k-mesh) on 4 vCPUs (AMD EPYC).", "r²SCAN single point with band energies, 2 runs (9 atoms, 4×4×4 k-mesh): 6 s (bands at 4 k-points) and 9 s (bands at 33 k-points) on 4 vCPUs (AMD EPYC).", "r²SCAN+SOC single point with band energies (9 atoms, 4×4×4 k-mesh, with a search for the band edges over many further k-points): 5 s on 16 vCPUs (AMD EPYC).", "Together these used 5.3 vCPU-minutes.", "Of these, the runs added for a hybrid functional (methods run: HSE06) used 2.1 vCPU-minutes.", "Of these, the runs added for a study of the band edges with spin–orbit coupling (methods run: r²SCAN, r²SCAN+SOC) used 3.2 vCPU-minutes.", "A calculation may also rest on runs that weren't added for it."]}}